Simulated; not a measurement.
{"material": "amorphous Al₆₁Si₂₃Y₁₆ oxide", "family": "amorphous high-κ oxides", "design": {"base": "Al", "second": "Si", "second_percent": 23, "third": "Y", "third_percent": 16, "fourth": null, "fourth_percent": 0, "nitrogen": 0}, "nominal_atomic_percent": {"Al": 23.33, "O": 61.76, "Si": 8.8, "Y": 6.12}, "method": "One cell of this glass, which learned potentials quenched from the melt and DFT then relaxed. One cell's values scatter about the glass's. Springs kept the hot anions from pairing. So fast a quench leaves more disorder than a real glass has, and the composition may really crystallise or unmix. VASP then calculated the cells in r²SCAN+rVV10 at one k-point, without spin. A cell counts as relaxed if no force is over 0.15 eV/Å. A learned potential proposes how the ions follow a strain or a field, and directions in which it slides are pinned. That can leave one cell's modulus a fifth too high. The moduli are Voigt's averages, an upper bound. Neighbours are counted within 1.32 times the cation's usual distance to its three nearest anions, and their means are over the cations. The mean bond length averages each kind of bond's median. The formation energy is from the elements' crystals and molecules, whose runs had their own cutoff and k-meshes, with no correction. The electrons' responses are plain r²SCAN's. The spectrum is of independent electrons on a finer mesh, with the empty bands raised by HSE06's shift. Tauc's line is fitted where α is 30,000 to 200,000 per cm, and no gap is given where it ends well below the cells' lowest transitions. The index is at 633 nm, from ε∞ in a finite field, with that spectrum's dispersion.", "check_against_measurements": {"summary": "Against measurements on dense films and bulk glasses of oxides and oxynitrides, this method's mean error, and its root-mean-square error in a change, were: density 1% low and 5% (45 cases); Young's modulus 18% low and 21% (29 cases); index 1% high and 3% (34 cases); dielectric constant κ 3% low and 37% (76 cases); Tauc gap 13% low and 23% (31 cases, and 1 with no value). Over amorphous materials of all sorts, they were 1% high and 2% for 50 bond lengths, and 1% high and 13% for 53 coordination numbers. No formation energy or thermal conductivity was compared.", "properties": {"density": {"bar": "met", "least_change_taken_as_resolved": "12%"}, "Young's modulus": {"bar": "missed, with an error in a change of 21% (23% among films), against a bar of 11% and 64% for predicting no change", "least_change_taken_as_resolved": "26%"}, "refractive index": {"bar": "missed, with an error in a change of 4.1% among films, against a bar of 3.5% and 19% for predicting no change", "least_change_taken_as_resolved": "7%"}, "dielectric constant κ": {"bar": "missed, with an error in a change of 37% (45% among films), against a bar of 15% and 90% for predicting no change", "least_change_taken_as_resolved": "57%"}, "Tauc gap": {"bar": "missed, with an error in a change of 23%, against a bar of 9% and 39% for predicting no change", "least_change_taken_as_resolved": "26%"}, "mean bond length": {"bar": "missed, with an error in a change of 2.7% among films, against a bar of 2% and 22% for predicting no change", "least_change_taken_as_resolved": "4%"}, "mean coordination number": {"bar": "missed, with an error in a change of 13% (15% among films), against a bar of 10% and 69% for predicting no change", "least_change_taken_as_resolved": "17%"}}}, "atoms_in_the_cell": {"Al": 24, "O": 63, "Si": 9, "Y": 6}, "density_g_per_cm3": 3.202, "youngs_modulus_gpa": 107.178, "mean_coordination": 4.487, "mean_bond_length_angstrom": 1.865, "formation_energy_ev_per_atom": -3.25, "static_dielectric_constant": 8.161, "refractive_index": 1.662, "tauc_gap_ev": 6.211, "bulk_modulus_gpa": 91.635, "shear_modulus_gpa": 41.062, "electronic_dielectric_constant": 2.721, "hse06_gap_between_levels_at_gamma_ev": 5.592, "failures": [], "structure_from_the_learned_potential": {"cubic_cell_side_angstrom": 10.817, "positions_angstrom": {"Al": [[5.125, 8.56, 9.213], [2.175, 10.104, 9.959], [1.101, 3.482, 0.694], [9.458, 3.791, 4.882], [7.108, 1.551, 2.484], [2.18, 7.598, 3.508], [3.283, 7.824, 0.598], [7.286, 1.117, 8.52], [6.32, 8.562, 6.763], [3.583, 2.547, 3.54], [9.192, 3.638, 1.791], [5.882, 7.363, 1.118], [6.824, 3.971, 9.392], [9.443, 3.56, 9.43], [4.774, 6.182, 4.299], [10.003, 6.164, 3.793], [6.402, 3.6, 4.316], [8.983, 8.27, 2.138], [7.223, 6.883, 4.684], [2.662, 0.851, 1.445], [10.011, 10.203, 4.745], [3.195, 5.198, 1.856], [4.577, 5.524, 9.701], [0.825, 7.835, 6.08]], "O": [[5.577, 7.033, 10.125], [10.775, 9.337, 6.056], [9.547, 9.573, 3.227], [5.474, 4.446, 8.409], [7.934, 2.61, 9.245], [7.917, 4.686, 1.279], [6.294, 3.203, 2.531], [10.573, 2.723, 5.621], [6.676, 0.862, 4.038], [3.755, 0.572, 0.095], [4.768, 3.183, 4.731], [2.112, 2.966, 7.547], [0.641, 6.868, 10.309], [4.137, 5.77, 5.922], [2.097, 0.453, 8.642], [5.589, 5.8, 2.02], [5.873, 1.179, 9.532], [8.749, 0.107, 5.705], [9.568, 9.388, 0.77], [5.717, 4.249, 10.799], [1.281, 1.976, 1.52], [8.772, 1.912, 2.038], [3.372, 5.879, 8.382], [1.346, 5.116, 1.474], [3.268, 6.163, 3.357], [0.257, 7.121, 7.612], [6.362, 5.329, 4.508], [9.249, 7.746, 9.111], [9.526, 5.471, 5.451], [2.132, 2.663, 4.493], [1.37, 0.857, 6.295], [4.527, 8.324, 1.72], [10.694, 2.15, 8.862], [3.653, 0.885, 2.909], [6.221, 9.896, 5.63], [3.505, 6.041, 0.321], [6.608, 9.151, 8.351], [2.917, 9.038, 3.979], [7.916, 3.082, 4.83], [10.665, 4.507, 8.402], [6.179, 0.635, 1.37], [1.827, 7.633, 1.678], [3.323, 8.719, 9.878], [0.655, 9.294, 9.171], [7.444, 8.024, 1.3], [6.85, 1.382, 6.851], [8.55, 7.19, 3.64], [7.478, 7.293, 6.37], [2.486, 7.696, 6.419], [10.203, 6.829, 1.953], [0.679, 7.1, 4.391], [8.646, 0.057, 8.884], [5.703, 9.616, 10.551], [0.248, 0.671, 4.006], [4.005, 1.453, 6.876], [1.607, 10.351, 0.809], [1.881, 3.618, 9.979], [4.784, 7.886, 7.486], [10.166, 3.621, 0.313], [5.661, 7.711, 4.335], [9.928, 4.385, 3.224], [8.242, 4.974, 9.172], [3.53, 3.563, 2.114]], "Si": [[0.697, 6.585, 1.067], [0.045, 7.794, 9.097], [2.532, 1.312, 7.364], [7.156, 0.454, 5.573], [0.985, 3.37, 8.668], [6.357, 4.48, 1.47], [0.9, 1.8, 4.995], [5.366, 0.367, 10.806], [3.61, 6.809, 7.082]], "Y": [[9.048, 6.111, 7.531], [10.462, 0.252, 1.767], [10.491, 0.1, 7.829], [7.966, 9.168, 10.144], [4.813, 9.755, 3.588], [4.203, 3.649, 6.838]]}}, "structure_relaxed_by_dft": {"cubic_cell_side_angstrom": 10.819, "positions_angstrom": {"Al": [[5.129, 8.553, 9.215], [2.167, 10.091, 9.955], [1.097, 3.483, 0.685], [9.476, 3.8, 4.89], [7.116, 1.553, 2.479], [2.171, 7.601, 3.5], [3.283, 7.824, 0.597], [7.297, 1.138, 8.527], [6.316, 8.57, 6.766], [3.598, 2.54, 3.54], [9.197, 3.642, 1.785], [5.884, 7.37, 1.123], [6.819, 3.978, 9.404], [9.446, 3.574, 9.428], [4.764, 6.188, 4.308], [10.007, 6.165, 3.79], [6.412, 3.606, 4.323], [8.986, 8.268, 2.137], [7.216, 6.89, 4.673], [2.664, 0.854, 1.433], [10.006, 10.202, 4.744], [3.195, 5.196, 1.862], [4.56, 5.52, 9.711], [0.818, 7.826, 6.074]], "O": [[5.565, 7.029, 10.136], [10.77, 9.328, 6.05], [9.521, 9.577, 3.23], [5.465, 4.443, 8.416], [7.937, 2.614, 9.287], [7.916, 4.68, 1.262], [6.313, 3.206, 2.543], [10.589, 2.723, 5.617], [6.699, 0.883, 4.042], [3.762, 0.582, 0.092], [4.785, 3.161, 4.736], [2.117, 2.957, 7.54], [0.641, 6.858, 10.304], [4.138, 5.767, 5.93], [2.089, 0.453, 8.655], [5.597, 5.81, 2.023], [5.873, 1.17, 9.518], [8.755, 0.116, 5.713], [9.587, 9.383, 0.77], [5.705, 4.245, 10.808], [1.284, 1.979, 1.514], [8.784, 1.917, 2.039], [3.363, 5.89, 8.398], [1.351, 5.11, 1.473], [3.264, 6.17, 3.358], [0.245, 7.117, 7.605], [6.351, 5.336, 4.508], [9.246, 7.743, 9.123], [9.545, 5.481, 5.454], [2.146, 2.646, 4.489], [1.379, 0.846, 6.294], [4.523, 8.326, 1.721], [10.691, 2.154, 8.854], [3.659, 0.883, 2.896], [6.225, 9.917, 5.644], [3.502, 6.042, 0.331], [6.622, 9.132, 8.361], [2.899, 9.045, 3.982], [7.922, 3.115, 4.878], [10.67, 4.514, 8.394], [6.202, 0.643, 1.35], [1.829, 7.627, 1.675], [3.324, 8.715, 9.88], [0.66, 9.285, 9.165], [7.443, 8.038, 1.301], [6.859, 1.41, 6.858], [8.548, 7.184, 3.633], [7.473, 7.304, 6.357], [2.477, 7.692, 6.423], [10.205, 6.826, 1.95], [0.676, 7.103, 4.383], [8.65, 0.065, 8.879], [5.698, 9.612, 10.554], [0.246, 0.661, 4.009], [4.014, 1.435, 6.893], [1.61, 10.348, 0.807], [1.886, 3.614, 9.975], [4.78, 7.892, 7.488], [10.17, 3.635, 0.307], [5.651, 7.719, 4.333], [9.928, 4.386, 3.223], [8.236, 4.976, 9.155], [3.558, 3.569, 2.127]], "Si": [[0.697, 6.579, 1.062], [0.042, 7.786, 9.093], [2.534, 1.299, 7.371], [7.162, 0.471, 5.581], [0.988, 3.374, 8.658], [6.354, 4.482, 1.474], [0.91, 1.79, 4.995], [5.37, 0.365, 10.8], [3.606, 6.808, 7.09]], "Y": [[9.024, 6.126, 7.526], [10.463, 0.247, 1.774], [10.491, 0.094, 7.825], [7.976, 9.185, 10.152], [4.79, 9.759, 3.598], [4.217, 3.628, 6.833]]}}, "run_times": ["melt and quench on the learned potential PET-MAD-S 1.6 (with VASP's single points, to correct its pressure), 6 runs (102 atoms): 3,258 to 3,677 s each on 4 vCPUs (Intel Xeon).", "r²SCAN+rVV10 relaxation in VASP, 6 runs (102 atoms): 226 to 621 s each on 16 vCPUs (AMD EPYC, Intel Xeon).", "r²SCAN response to a field in VASP, 4 runs (102 atoms): 837 to 2,421 s each on 16 vCPUs (AMD EPYC).", "r²SCAN+rVV10 force constants in VASP, 4 runs (102 atoms): 385 to 731 s each on 16 vCPUs (AMD EPYC, Intel Xeon).", "r²SCAN+rVV10 elastic constants in VASP, 6 runs (102 atoms): 620 to 1,305 s each on 16 vCPUs (AMD EPYC, Intel Xeon).", "HSE06 levels in VASP, 4 runs (102 atoms): 115 to 212 s each on 16 vCPUs (AMD EPYC, Intel Xeon).", "r²SCAN optical spectrum in VASP, 4 runs (102 atoms): 617 to 811 s each on 16 vCPUs (AMD EPYC)."]}